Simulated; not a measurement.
{"series": "A molecule breaks one of a surface atom's bonds (the etchant: H₂O; the surface: 4H-SiC(0001), with one OH on each top Si atom; the site: 1; the bond: to *C (a back bond); the atom's end groups: (OH); the atom's bonds to the solid: 3)", "what_changes": "the proton's relay", "about": "These values are gathered from the members' own records, and the series may have further members that aren't given here. A pair of members is compared in the methods that have both. The methods disagree on it if two put it in opposite orders, each by more than any stated margin, and it's otherwise too close to tell if one is within that margin. Signs are counted likewise. A percentage is null where the mean size is within the margin. Agreement between methods doesn't show that they're right.", "quantities": [{"quantity": "the adsorption energy, in eV", "methods_and_checks": [{"for": ["H₂O"], "about": "Plane-wave PAW DFT on slabs in VASP 6.6.1, with no zero-point terms. A learned potential proposed the structures, r²SCAN+rVV10 converged them, and any other method is a single point on those. Where 17 saddles from the same search were set against experiments, mostly for small molecules on silicon and metals, r²SCAN+rVV10's energy from the gas was off by 0.38 eV on average (70% of their mean size), and too low in 16. Against seven measured activation energies of eliminations from silanes, halodisilanes and germanes in the gas, r²SCAN+rVV10 with zero-point terms was off by 0.18 eV on average (8%), and missed our mark on the changes between like reactions (0.28 eV off, or about 100% of their mean size). On those molecules ωB97M-V (7%) and CCSD(T) (5%) met our marks. The highest step of one atom's removal didn't predict the measured activation energies of eight whole etches of Si and SiO₂, and missed our mark. Three of those, all by halogens or their atoms, had a stage for which no path to a stable product was found, and the other five were off by 0.8 eV on average (about 80%). These checks, and any counts of repeated searches, are from calculations in our DFT code, another code. The quickest 26 of 28 steps that were searched afresh in both codes had the same sort of outcome, though in one a search found only a part of the path. Their r²SCAN+rVV10 barriers and other energies differed by a mean 0.018 eV (under 2%), and by at most 0.05 eV but for two reaction energies (0.13 and 0.28 eV), whose searches probably found different products. The other 2 weren't compared. RPBE has no dispersion term, so can put a state that dispersion binds, as it does a large adsorbed molecule, far too high. The methods' agreement is therefore also counted without it."}, {"for": ["none"], "about": "Plane-wave PAW DFT on slabs in VASP 6.6.1, with no zero-point terms. A learned potential proposed the structures, r²SCAN+rVV10 converged them, and any other method is a single point on those. Where 17 saddles from the same search were set against experiments, mostly for small molecules on silicon and metals, r²SCAN+rVV10's energy from the gas was off by 0.38 eV on average (70% of their mean size), and too low in 16. Against seven measured activation energies of eliminations from silanes, halodisilanes and germanes in the gas, r²SCAN+rVV10 with zero-point terms was off by 0.18 eV on average (8%), and missed our mark on the changes between like reactions (0.28 eV off, or about 100% of their mean size). On those molecules ωB97M-V (7%) and CCSD(T) (5%) met our marks. The highest step of one atom's removal didn't predict the measured activation energies of eight whole etches of Si and SiO₂, and missed our mark. Three of those, all by halogens or their atoms, had a stage for which no path to a stable product was found, and the other five were off by 0.8 eV on average (about 80%). These checks, and any counts of repeated searches, are from calculations in our DFT code, another code. The quickest 26 of 28 steps that were searched afresh in both codes had the same sort of outcome, though in one a search found only a part of the path. Their r²SCAN+rVV10 barriers and other energies differed by a mean 0.018 eV (under 2%), and by at most 0.05 eV but for two reaction energies (0.13 and 0.28 eV), whose searches probably found different products. The other 2 weren't compared. RPBE has no dispersion term, so can put a state that dispersion binds, as it does a large adsorbed molecule, far too high. The methods' agreement is therefore also counted without it. A value “on a cluster” is a hybrid's on the slab, corrected to the named method on a cluster that is cut from it, and so isn't independent of that hybrid's."}], "members": [{"member": "H₂O", "note": "Its own record lists a doubt. Its path starts with one bond already parted, for which no saddle was located. Its path starts after some of the surface's atoms have changed their bonds, whose barrier wasn't calculated.", "r²SCAN+rVV10": -1.1, "HSE06-D3(BJ)": -0.98, "rev-vdW-DF2": -1.0, "RPBE": -0.22}, {"member": "none", "note": "Its own record lists a doubt. Its path starts after some of the surface's atoms have changed their bonds, whose barrier wasn't calculated.", "r²SCAN+rVV10": -0.49, "HSE06-D3(BJ)": -0.44, "rev-vdW-DF2": -0.44, "RPBE": -0.05, "ωB97M-V on a cluster": -0.41}], "agreement": {"margin": 0.03, "all methods but RPBE and ωB97M-V on a cluster": {"on_each_member's_sign": {"agree": 2, "disagree": 0}, "on_each_pair's_order": {"agree": 1, "disagree": 0}}, "all methods": {"on_each_member's_sign": {"agree": 2, "disagree": 0}, "on_each_pair's_order": {"agree": 1, "disagree": 0}}, "HSE06-D3(BJ) against r²SCAN+rVV10": {"on_each_member's_sign": {"agree": 2, "disagree": 0}, "on_each_pair's_order": {"agree": 1, "disagree": 0}, "mean_difference": 0.085, "mean_absolute_difference_as_percent_of_the_mean_size": 10.7, "mean_absolute_difference_in_changes_between_members_as_percent_of_their_mean_size": 11.5}, "rev-vdW-DF2 against r²SCAN+rVV10": {"on_each_member's_sign": {"agree": 2, "disagree": 0}, "on_each_pair's_order": {"agree": 1, "disagree": 0}, "mean_difference": 0.075, "mean_absolute_difference_as_percent_of_the_mean_size": 9.4, "mean_absolute_difference_in_changes_between_members_as_percent_of_their_mean_size": 8.2}, "RPBE against r²SCAN+rVV10": {"on_each_member's_sign": {"agree": 2, "disagree": 0}, "on_each_pair's_order": {"agree": 1, "disagree": 0}, "mean_difference": 0.66, "mean_absolute_difference_as_percent_of_the_mean_size": 83.0, "mean_absolute_difference_in_changes_between_members_as_percent_of_their_mean_size": 72.1}}}, {"quantity": "the reaction energy, in eV", "methods_and_checks": [{"for": ["H₂O"], "about": "Plane-wave PAW DFT on slabs in VASP 6.6.1, with no zero-point terms. A learned potential proposed the structures, r²SCAN+rVV10 converged them, and any other method is a single point on those. Where 17 saddles from the same search were set against experiments, mostly for small molecules on silicon and metals, r²SCAN+rVV10's energy from the gas was off by 0.38 eV on average (70% of their mean size), and too low in 16. Against seven measured activation energies of eliminations from silanes, halodisilanes and germanes in the gas, r²SCAN+rVV10 with zero-point terms was off by 0.18 eV on average (8%), and missed our mark on the changes between like reactions (0.28 eV off, or about 100% of their mean size). On those molecules ωB97M-V (7%) and CCSD(T) (5%) met our marks. The highest step of one atom's removal didn't predict the measured activation energies of eight whole etches of Si and SiO₂, and missed our mark. Three of those, all by halogens or their atoms, had a stage for which no path to a stable product was found, and the other five were off by 0.8 eV on average (about 80%). These checks, and any counts of repeated searches, are from calculations in our DFT code, another code. The quickest 26 of 28 steps that were searched afresh in both codes had the same sort of outcome, though in one a search found only a part of the path. Their r²SCAN+rVV10 barriers and other energies differed by a mean 0.018 eV (under 2%), and by at most 0.05 eV but for two reaction energies (0.13 and 0.28 eV), whose searches probably found different products. The other 2 weren't compared. RPBE has no dispersion term, so can put a state that dispersion binds, as it does a large adsorbed molecule, far too high. The methods' agreement is therefore also counted without it. A relay comes back unchanged, so it can't change this energy. Any differences here only show which forms of the surface and the product each case's search found."}, {"for": ["none"], "about": "Plane-wave PAW DFT on slabs in VASP 6.6.1, with no zero-point terms. A learned potential proposed the structures, r²SCAN+rVV10 converged them, and any other method is a single point on those. Where 17 saddles from the same search were set against experiments, mostly for small molecules on silicon and metals, r²SCAN+rVV10's energy from the gas was off by 0.38 eV on average (70% of their mean size), and too low in 16. Against seven measured activation energies of eliminations from silanes, halodisilanes and germanes in the gas, r²SCAN+rVV10 with zero-point terms was off by 0.18 eV on average (8%), and missed our mark on the changes between like reactions (0.28 eV off, or about 100% of their mean size). On those molecules ωB97M-V (7%) and CCSD(T) (5%) met our marks. The highest step of one atom's removal didn't predict the measured activation energies of eight whole etches of Si and SiO₂, and missed our mark. Three of those, all by halogens or their atoms, had a stage for which no path to a stable product was found, and the other five were off by 0.8 eV on average (about 80%). These checks, and any counts of repeated searches, are from calculations in our DFT code, another code. The quickest 26 of 28 steps that were searched afresh in both codes had the same sort of outcome, though in one a search found only a part of the path. Their r²SCAN+rVV10 barriers and other energies differed by a mean 0.018 eV (under 2%), and by at most 0.05 eV but for two reaction energies (0.13 and 0.28 eV), whose searches probably found different products. The other 2 weren't compared. RPBE has no dispersion term, so can put a state that dispersion binds, as it does a large adsorbed molecule, far too high. The methods' agreement is therefore also counted without it. A value “on a cluster” is a hybrid's on the slab, corrected to the named method on a cluster that is cut from it, and so isn't independent of that hybrid's. A relay comes back unchanged, so it can't change this energy. Any differences here only show which forms of the surface and the product each case's search found."}], "members": [{"member": "H₂O", "note": "Its own record lists a doubt. Its path starts after some of the surface's atoms have changed their bonds, whose barrier wasn't calculated. It's to the lowest product found, which is at another bond or site than the path. The path's own is +1.94 eV in r²SCAN+rVV10.", "r²SCAN+rVV10": 1.67, "HSE06-D3(BJ)": 1.81, "rev-vdW-DF2": 1.77, "RPBE": 2.7}, {"member": "none", "note": "Its own record lists a doubt. Its path starts after some of the surface's atoms have changed their bonds, whose barrier wasn't calculated. It's to the lowest product found, which is at another bond or site than the path. The path's own is +1.80 eV in r²SCAN+rVV10.", "r²SCAN+rVV10": 1.67, "HSE06-D3(BJ)": 1.81, "rev-vdW-DF2": 1.77, "RPBE": 2.71}], "agreement": {"margin": 0.03, "all methods but RPBE": {"on_each_member's_sign": {"agree": 2, "disagree": 0}, "on_each_pair's_order": {"agree": 0, "disagree": 0, "too_close_to_tell": 1}}, "all methods": {"on_each_member's_sign": {"agree": 2, "disagree": 0}, "on_each_pair's_order": {"agree": 0, "disagree": 0, "too_close_to_tell": 1}}, "HSE06-D3(BJ) against r²SCAN+rVV10": {"on_each_member's_sign": {"agree": 2, "disagree": 0}, "on_each_pair's_order": {"agree": 0, "disagree": 0, "too_close_to_tell": 1}, "mean_difference": 0.14, "mean_absolute_difference_as_percent_of_the_mean_size": 8.4, "mean_absolute_difference_in_changes_between_members_as_percent_of_their_mean_size": null}, "rev-vdW-DF2 against r²SCAN+rVV10": {"on_each_member's_sign": {"agree": 2, "disagree": 0}, "on_each_pair's_order": {"agree": 0, "disagree": 0, "too_close_to_tell": 1}, "mean_difference": 0.1, "mean_absolute_difference_as_percent_of_the_mean_size": 6.0, "mean_absolute_difference_in_changes_between_members_as_percent_of_their_mean_size": null}, "RPBE against r²SCAN+rVV10": {"on_each_member's_sign": {"agree": 2, "disagree": 0}, "on_each_pair's_order": {"agree": 0, "disagree": 0, "too_close_to_tell": 1}, "mean_difference": 1.04, "mean_absolute_difference_as_percent_of_the_mean_size": 62.0, "mean_absolute_difference_in_changes_between_members_as_percent_of_their_mean_size": null}}}]}